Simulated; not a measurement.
{"fragment": "AlH2F", "formula": "AlH2F", "face": "Pt(111)", "about": "Part of a network of reactions for the thermal atomic layer deposition of Pt on itself. The slab was cut from the crystal at rev-vdW-DF2's lattice (a = 3.954 Å), and is 6.8 Å thick, with its lowest 50% of atoms held. In rev-vdW-DF2's tests of this slab with Cl, CO and an adatom, a finer k-mesh than the energies' moved an energy of adsorption by up to 0.02 eV (1.5%), a wider cell (where the site was the same) by 0.03 eV (1.7%), and more held layers by 0.04 eV (2.7%), where the percentages are of those energies' mean size.", "method": "Plane-wave PAW DFT. rev-vdW-DF2 made the structures and vibrations, from starts that learned potentials proposed, and r²SCAN+rVV10, optB88-vdW and RPBE are single points on those structures. optB88-vdW is close kin to rev-vdW-DF2, so their agreement shows little, and RPBE has no dispersion, so it binds large fragments too weakly. A star marks what is adsorbed. Each fragment is alone in its cell on a clean face, where a film that grows is crowded and rough. Energies are electronic, with no zero-point energy unless they say so. The slab is Pt76, with its lowest 38 atoms held, in a cell of 1.29 nm² by 25 Å, with a dipole correction. Its k-mesh is 2×2 shifted for structures and 3×3 shifted for energies, which are extrapolated from a Gaussian smearing of 0.2 eV. Each energy had a search for lower electronic states. rev-vdW-DF2's also tested for a magnet, and the other methods have spin only where it found one. Free molecules and solids were relaxed in rev-vdW-DF2 too, in cells and meshes of their own, and each method has one cutoff for them and the slab. Atoms count as bonded within 1.22 times the sum of their covalent radii plus 0.1 Å, and hollows of different stacking aren't told apart. Wavenumbers are with the slab held still, so by the reduced mass the stretch of a bond to one of its atoms is too low, by up to about half where that atom is much the lighter.", "search": "The learned potential PET-MAD relaxed 40 starts, which were made by docking it at random sites. Another learned potential relaxed 96 more starts. DFT relaxed 4 of the proposed structures.", "known_errors": ["Against 9 binding energies of H, O and small molecules on Ru, Rh and Ir, derived from measurements, the mean absolute error was 0.33 eV (29% of the mean size) in rev-vdW-DF2, 0.49 (43%) in r²SCAN+rVV10, 0.33 (29%) in optB88-vdW and 0.29 (25%) in RPBE. In rev-vdW-DF2, all of them were too strong. RPBE's error is mostly that of NH₃ and two alkanes, which it binds too weakly or not at all. In rev-vdW-DF2, 7 differences between them of over 0.2 eV (0.61 on average) were 25% off, and 100% had the right sign. So rev-vdW-DF2 missed our pass mark (0.2 eV and 25%, with differences under 50% off and 85% right in sign). Trends between faces are barely tested. No measured case had a halogen, a precursor or a large ligand, or was on Mo or a compound.", "In all 26 whole reactions that were checked against tabulated enthalpies (of metal halides, carbonyls and RuO₄), all four methods put the way from the gaseous precursor to the film too far uphill, by a mean 1.6 to 1.9 eV a molecule (47% to 57% of the mean size). Their spread doesn't show this error, and how it's shared among the steps is unknown.", "A random 75 early fragments were searched again, about three times as hard and from another seed. In rev-vdW-DF2 that found a state over 0.1 eV lower (3% of a mean formation energy) in 6 of them, by at most 0.8 eV. The larger ones among them had had about 50 to 65 starts on PET-MAD, where later ones have 112."], "first_starts_that_became_something_else_on_PET-MAD": {"AlF* + 2 H*": 36, "AlHF* + H*": 4}, "outcome": "No minimum was found in which it stays whole. In rev-vdW-DF2 the lowest of its starts relaxed to AlF* + 2 H*.", "doubts": ["Some of these results are doubtful; see the notes after them."], "notes_on_the_results": {"doubts": ["It has a pose in rev-vdW-DF2 that counts as broken, though its Al–H distance is only 2.32 Å, so whether it stays whole depends on where a bond is taken to end."]}, "run_times": ["a search for a fragment's poses with the learned potential PET-MAD (80 atoms): 126 s on 16 vCPUs (AMD EPYC).", "relaxations with a learned potential, and not DFT (80 atoms): 14 s on one shared H100.", "rev-vdW-DF2 relaxation of a slab, 5 runs (76 to 80 atoms): 85 to 442 s each on 16 vCPUs (AMD EPYC, Intel Xeon).", "rev-vdW-DF2 single point on a slab, with a search for lower electronic states, 2 runs (76 atoms): 26 to 482 s each on 16 vCPUs (AMD EPYC).", "r²SCAN+rVV10 single point on a slab, with a search for lower electronic states (76 atoms): 201 s on 16 vCPUs (AMD EPYC).", "optB88-vdW single point on a slab, with a search for lower electronic states (76 atoms): 106 s on 16 vCPUs (AMD EPYC).", "RPBE single point on a slab, with a search for lower electronic states (76 atoms): 88 s on 16 vCPUs (Intel Xeon)."]}